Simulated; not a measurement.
{"molecule": "SH(NEtMe)", "what": "The cross section and rate for the ionisation of (ethylmethylamido)hydridosulfur by electrons, with its polarisability, in the gas", "formula": "C3H9NS", "ligands": {"NEtMe": "ethylmethylamido"}, "about": "Each species is calculated as one molecule in vacuum, in its lowest form found. Molecules are chosen to fill series, and some have never been made.", "series": ["The ions of MH(NEtMe), in the gas", "The ions of S(NEtMe)X, in the gas", "The ions of SHX, in the gas", "The ions of SH₂₋ₙ(NEtMe)ₙ, in the gas"], "method": {"structure": "The lowest form found of the neutral, a singlet, from starts that the learned potential OrbMol-v2 proposed. It was relaxed in ωB97X-D3(BJ), in PySCF.", "cross_section": "The binary-encounter-Bethe (BEB) model of Kim and Rudd (Phys. Rev. A 50, 3954), a formula with no fitted constant, on the binding and kinetic energies of Hartree–Fock orbitals from PySCF 2.15.1. Those are in def2-TZVP. The level with the largest share (98%) of the orbital that ωB97X-D3(BJ)'s ion lacks is moved to ωB97M-V's vertical ionisation energy, as is any that lies above that, and the others keep Hartree–Fock's energies, which are often too deep. The rates depend strongly on those levels, so they're rougher than the peak. It's the total over all the ions that a collision gives, but leaves out excitation followed by autoionisation. Orbitals of like energies are listed together. Atoms beyond Ne have that basis uncontracted, and SBKJC core potentials, after Huo and Kim (Chem. Phys. Lett. 319, 576). Ionisation from those cores is left out.", "on_G₀W₀'s_levels": "The same sum, on ωB97X-D3(BJ)'s orbitals in that basis, with their binding energies from PySCF's G₀W₀ (density-fitted, by analytic continuation), and with no level moved. Each estimates a band of the photoelectron spectrum, without spin–orbit coupling, though beyond about 20 eV a real band often breaks up into satellites. Levels that DFT puts deeper than 40 eV only keep DFT's energies, and are marked so. A level's make-up is Löwdin's, in the free atoms' orbitals.", "dipole_and_polarisability": "ωB97M-V without its VV10 term, in PySCF, with all electrons in x2c-TZVPPall and diffuse functions. The polarisability is the electronic part alone, from the dipole in small static fields."}, "checks_against_measurements": ["On 13 measured peak cross sections of main-group molecules (etchants, CO2 and halides of Si, Ga, Ge and Sn), BEB on Hartree–Fock's levels is off by a mean of 1.54 Å² (20.6%), and it misses the limits that were set beforehand (20% in values, 50% in their differences, and 85% of those with the right sign). Its mean signed error is -9.8%, and its largest is 3.71 Å². Its differences between related molecules are 38% off, and 10 of the 11 that are clearly not zero have the right sign. On those 13, BEB on G₀W₀'s levels is off by 22.7%, and misses the limits too. On 7 more (alcohols, oxides of nitrogen and C2H2), which are too few to judge, the two are off by 12.5% and 20.6%, or 16.1% and 19.5% with a rough value for SiMe4.", "The rates, and the cross sections away from the peak, aren't checked.", "On 240 measured photoelectron bands up to 20 eV, of 50 small closed-shell molecules with no metal (matched in order), G₀W₀ is off by a mean of 0.24 eV (1.6%) and at most 1.0 eV, which passes the limit of 3% that was set beforehand. On 58 measured first bands of closed shells, many with heavy atoms, G₀W₀ is off by a mean of 0.15 eV (1.3%) and at most 0.5 eV, which passes the limit of 3% that was set beforehand. Radicals' aren't checked.", "On 16 measured polarisabilities (of hydrides, halides, three metallocenes and OsO4), ωB97M-V is off by a mean of 0.31 Å³ (3.6%), which passes the limit of 6% that was set beforehand, as do its trends. It had no case like this one, so this counts as unchecked."], "vertical_ionisation_energy_eV": {"ωB97M-V": 8.99, "PBE0-D3(BJ)": 8.85, "r²SCAN-D4": 8.76, "B2GP-PLYP-D3(BJ)": 8.99, "CCSD(T)": 9.07}, "Hartree–Fock_orbitals_[binding_eV,kinetic_eV,electrons]": [[9.8, 22.1, 2], [10.3, 41.6, 2, "moved to the ionisation energy"], [12.5, 27.8, 2], [13.7, 32.5, 4], [14.2, 27.9, 2], [15.0, 27.5, 2], [15.8, 26.6, 2], [17.2, 30.7, 4], [17.5, 25.3, 2], [21.6, 33.2, 2], [24.1, 35.4, 2], [26.2, 24.9, 2], [27.7, 35.4, 2], [33.8, 42.9, 2], [306.0, 435.9, 6], [423.9, 601.9, 2]], "BEB_cross_section_Å²": {"10 eV": 0.18, "12 eV": 0.824, "15 eV": 2.1, "20 eV": 5.11, "30 eV": 9.64, "50 eV": 13.4, "70 eV": 14.2, "100 eV": 13.7, "200 eV": 10.8, "500 eV": 6.27, "1000 eV": 3.79}, "its_peak": {"eV": 73, "Å²": 14.2}, "BEB_rate_coefficient_for_Maxwellian_electrons_m³_per_s": {"kT = 2 eV": {"value": 4.2e-16, "with_the_methods'_highest_and_lowest_ionisation_energies": [4.1e-16, 4.5e-16]}, "kT = 3 eV": {"value": 3.1e-15, "with_the_methods'_highest_and_lowest_ionisation_energies": [3e-15, 3.2e-15]}, "kT = 5 eV": {"value": 1.9e-14, "with_the_methods'_highest_and_lowest_ionisation_energies": [1.9e-14, 2e-14]}, "kT = 10 eV": {"value": 9.8e-14, "with_the_methods'_highest_and_lowest_ionisation_energies": [9.7e-14, 9.9e-14]}}, "on_G₀W₀'s_levels": {"G₀W₀_levels_[binding_eV,kinetic_eV,electrons,make-up]": [[9.3, 36.3, 2, "43% N 2p, 31% S 3p"], [9.4, 29.2, 2, "64% S 3p, 21% N 2p"], [12.0, 28.5, 2, "37% S 3p, 24% H 1s"], [12.9, 33.1, 4, "57% C 2p, 29% H 1s"], [13.5, 28.3, 2, "45% C 2p, 34% H 1s"], [14.3, 27.8, 2, "44% C 2p, 31% H 1s"], [14.9, 27.1, 2, "58% C 2p, 31% H 1s"], [16.0, 30.8, 4, "43% C 2p, 24% N 2p"], [16.3, 26.6, 2, "46% C 2p, 24% H 1s"], [19.4, 33.9, 2, "31% H 1s, 20% C 2p"], [21.4, 37.2, 2, "35% C 2s, 31% H 1s"], [23.0, 25.9, 2, "35% S 3s, 21% C 2s"], [24.3, 35.5, 2, "50% C 2s, 24% H 1s"], [28.8, 42.9, 2, "44% N 2s"], [280.0, 435.5, 6, "99% C 1s", "DFT's"], [392.8, 601.4, 2, "100% N 1s", "DFT's"]], "BEB_cross_section_Å²": {"10 eV": 0.203, "12 eV": 0.838, "15 eV": 2.39, "20 eV": 5.82, "30 eV": 10.8, "50 eV": 14.8, "70 eV": 15.5, "100 eV": 14.9, "200 eV": 11.7, "500 eV": 6.74, "1000 eV": 4.06}, "its_peak": {"eV": 71, "Å²": 15.5}, "BEB_rate_coefficient_for_Maxwellian_electrons_m³_per_s": {"kT = 2 eV": 4.5e-16, "kT = 3 eV": 3.4e-15, "kT = 5 eV": 2.2e-14, "kT = 10 eV": 1.1e-13}, "agreement": "Its first level, at 9.29 eV, is 3% above ωB97M-V's vertical ionisation energy. Its peak is 9% above that on Hartree–Fock's levels, and its rate at kT = 3 eV is 12% above theirs."}, "in_ωB97M-V": {"dipole_moment_D": 1.69, "mean_polarisability_Å³": 10.5}, "atoms_in_ωB97X-D3(BJ)_Å": "S 0.000 0.000 0.000; H -0.095 -1.343 -0.193; C -2.238 1.068 -1.963; C -1.004 0.325 -2.449; N 0.169 0.530 -1.593; C 1.408 0.092 -2.221; H -2.564 0.702 -0.980; H -3.066 0.929 -2.675; H -2.028 2.145 -1.876; H -0.726 0.690 -3.452; H -1.220 -0.760 -2.554; H 1.411 -0.999 -2.428; H 1.544 0.627 -3.175; H 2.254 0.323 -1.561", "run_times": ["ωB97X-D3(BJ) relaxations of a neutral species, with its vibrations, and its single points in four functionals and with spin–orbit coupling, and its ions at that structure, its Hartree–Fock orbitals and its dipole in small fields, in PySCF (14 atoms): 518 s on 4 vCPUs (AMD EPYC).", "ωB97X-D3(BJ) single points of a neutral and its cation, with the neutral's Hartree–Fock orbitals and G0W0 levels, in PySCF (14 atoms): 73 s on 4 vCPUs (Intel Xeon)."]}